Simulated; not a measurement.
{"formula": "Cs3Bi3NpSe8", "space_group": "R-3m", "property": "Mössbauer parameters", "of": {"nucleus": "237Np"}, "method": {"name": "r²SCAN+rVV10", "program": "dft", "known_error": "In our tests its isomer shifts missed 6 measured ones by 6 mm/s on average, of a range of 92."}, "notes": ["The parameters are for atoms at rest. They are calculated with harder PAW data than usual. Velocities are for the γ ray of 59.54 keV. The coupling is eQVzz, for the ground level's tabulated quadrupole moment Q of +3886 mb (Stone, IAEA, INDC(NDS)-0833, 2021).", "The isomer shift is against NpAl₂, from the density at the nucleus by a straight line that is fitted to the measured shifts of 6 sites. So few sites, of which only one is in a metal, make the known error itself unsure. The one of Np(VI) was missed by 16 mm/s when it was left out of the fit. We haven't compared this nucleus's calculated couplings with measured ones.", "Spin–orbit coupling is left out, which can move the gradients at and beside Bi and Np. In our tests it moved some heavy elements' by next to nothing, and Bi's in Bi₂Se₃ by over half.", "The gradients are those of the magnetic state, whose order, uneven filling of the orbitals or slight distortion can give a site a gradient or an asymmetry that the structure's symmetry forbids.", "The remaining notes are on the crystal's structure and ground state.", "A partly filled 5f shell has several states in r²SCAN, and a calculation can end in one that is up to 0.1 eV per atom above the lowest, with another gap and another ranking of the magnetic orders.", "The ground state's moments on neptunium are the spins alone, without the orbital moments that spin–orbit coupling brings. The real moments on neptunium, and their order, may be quite different, or they may vanish.", "r²SCAN puts the filled 5f levels of neptunium too high and the empty ones too low, so the real gap may be much wider than r²SCAN's.", "The ground state's band edges weren't searched for again with spin–orbit coupling, so its gap with that may be too wide. The ground state's two gaps alone don't show whether spin–orbit coupling has inverted the bands.", "With spin–orbit coupling a gap in r²SCAN+rVV10 is usually too narrow, unless the bands are inverted, so it needn't be nearer the real one than the gap without.", "r²SCAN+rVV10 can choose the wrong magnetic order, or give one to a crystal that really has none."], "caution": "The crystal's structure or ground state is in some doubt; see the notes after the results.", "values": {"sites": {"Np": {"isomer_shift_mm_per_s": -2, "quadrupole_coupling_mm_per_s": null}}}, "structure": {"cell": {"a": 8.47, "c": 25.495}, "sites": [["Cs", "9d", 0.5, 0, 0.5], ["Bi", "9e", 0.5, 0, 0], ["Np", "3a", 0, 0, 0], ["Se", "6c", 0, 0, 0.2688], ["Se", "18h", 0.161, 0.839, 0.0623]], "relaxed_in": "r²SCAN+rVV10", "starting_structure": "a calculated one from the Alexandria database"}, "ground_state": {"method": "r²SCAN+rVV10", "program": "dft", "energy_above_hull_meV_per_atom": 0, "magnetic_order": "antiferromagnetic", "kind_of_order_is_decided_in_this_method": false}, "notes_on_the_results": {"notes": ["At Np the calculation gives a quadrupole coupling eQVzz of −4.51 mm/s, from Vzz = −2.30 along c and η = 0.03, with Vzz in 10²¹ V/m².", "No quadrupole coupling is given as a value, since the f shell may be partly filled, and this calculation can't be relied on for which of its orbitals are filled.", "No hyperfine field is given, since at Np it usually comes mostly from the 5f electrons' orbital moment, which needs spin–orbit coupling.", "The remaining notes are on the crystal's structure and ground state.", "The magnetic order is undecided, since the orders that were compared may have ended in different structures or states."]}, "run_times": {"this_property": ["r²SCAN+rVV10 single point with electric field gradients (30 atoms, 54 k-points, spin-polarised, 800 eV cutoff): 14 min on 32 vCPUs (Intel Xeon)."]}}